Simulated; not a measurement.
{"formula": "Y5Ir2Bi", "space_group": "I4/mcm", "property": "magnetic ground state among collinear orders", "method": {"name": "r²SCAN", "program": "dft", "known_error": "On metals with no moment on V to Ni or in an f shell in our tests, it told rightly whether a magnet has a net moment or is an antiferromagnet in 4 of 7, gave moments to 7 of 18 that have no magnetic order, and made weak magnets' moments several times too large. Its competing phases and elements may have used any of our builds. Put on one zero, their energies agreed within 0.13 meV per atom in nine of ten, but about one magnetic run in fifty ended in another state."}, "notes": ["The moments are spins alone, and a site's is that within a sphere whose radius is about 0.4 of its atom's shortest bond.", "The values with spin–orbit coupling rest on a further run, with no atom moved and the spins started along c. All the others leave it out."], "caution": "Some of these results are doubtful; see the notes after them.", "values": {"magnetic_order": "ferromagnetic", "kind_of_order_is_decided_in_this_method": false, "net_moment_μB_per_formula_unit": 0.39, "magnetisation_T": 0.022, "site_moments_μB": {"Ir": 0.04}, "spin_polarisation_at_fermi_level_percent": -4, "with_spin_orbit": {"net_spin_moment_μB_per_formula_unit": 0.42}, "without_it_on_the_same_k_points": {"net_spin_moment_μB_per_formula_unit": 0.43}, "list_of_orders": [{"order": "parallel spins", "energy_meV_per_magnetic_atom": 0}, {"order": "no moments", "energy_meV_per_magnetic_atom": 9.9}]}, "structure": {"cell": {"a": 7.75, "c": 13.902}, "sites": [["Y", "4c", 0, 0, 0], ["Y", "16l", 0.157, 0.657, 0.131], ["Ir", "8h", 0.3592, 0.8592, 0], ["Bi", "4a", 0, 0, 0.25]], "relaxed_in": "r²SCAN", "starting_structure": "a calculated one from the Alexandria database"}, "ground_state": {"method": "r²SCAN", "program": "dft", "energy_above_hull_meV_per_atom": 27}, "notes_on_the_results": {"notes": ["By their coarse meshes of k-points, the list's energies can be several meV off.", "The polarisation is averaged over about 0.1 eV, and is negative since it favours the minority spin.", "The magnetic order is undecided, since the lowest states are too close to rank with confidence. One of them has no moments, and the values are for another. DFT often gives a metal weak moments that the real one lacks, so this one's may not be real.", "This is the lowest state found from eight collinear starts. The list's distances and energies, per Ir, are from rougher runs with fewer k-points, on the structure relaxed from parallel spins. With the two compared states relaxed and with the full k-points, the best other state lies 2.4 meV per Ir higher. Most of the moment lies outside the spheres of the atoms that count as magnetic, so these energies aren't couplings between those atoms' spins."]}}